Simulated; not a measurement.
{"formula": "Mg2PdCuGe2", "space_group": "Ibam", "property": "orbital make-up of the electronic states", "method": {"name": "r²SCAN, with Löwdin's projections of the states", "program": "our DFT code", "known_error": "In our tests on 61 crystals, our DFT code and VASP agreed within 0.05 eV on a centre and 1 point on a share nine times in ten, but another choice of orbitals often changes a share by 10 to 60% of itself, and typically moves a centre by 0.1 eV, or by 0.3 for an early metal's d and 0.7 for a metal's p."}, "notes": ["Our DFT code projects the states on free atoms' orbitals, made orthogonal by Löwdin's method, and our own script averages over energy, so counts and shares are approximate.", "A shell's centre is the mean energy of the middle 80% of its filled states, over all its element's atoms, and its marks are the means around their 10% and 90% points. Its count includes its share of the bonds, so a formally empty shell has one too.", "Energies are from the Fermi level, and states are counted down to −12 eV, or −17 for Ge 4s and Ge 4p. A shell may have gaps between its marks, so its centre is a mean and needn't be a level. Weight in a distant band can pull a mark far out, and the centre too.", "Densities of states are of both spins, and are converged to about 5%, except beside narrow peaks and in dips. Those at the Fermi level are averaged over about 0.1 eV, so beside a steep edge they take in its tail.", "The rest of the states lies in shells that aren't named, such as most elements' outer s, or in no orbital, as between the atoms. Most metals' empty p shells aren't projected on, so their neighbours' counts and shares take in part of that weight."], "values": {"filled_shells": {"Pd 4d": {"electrons_per_atom": 9.4, "centre_eV": -3.7, "lower_mark_eV": -5.4, "upper_mark_eV": -1.8}, "Cu 3d": {"electrons_per_atom": 9.7, "centre_eV": -3.44, "lower_mark_eV": -4.5, "upper_mark_eV": -2.3}, "Ge 4s": {"electrons_per_atom": 1.6, "centre_eV": -8.72, "lower_mark_eV": -10.3, "upper_mark_eV": -3.0}, "Ge 4p": {"electrons_per_atom": 3.7, "centre_eV": -2.98, "lower_mark_eV": -5.6, "upper_mark_eV": -0.5}}, "states_at_the_fermi_level_per_eV_per_atom": 0.37, "mean_states_per_eV_per_atom_in_ranges_from_the_fermi_level": {"−1.5 to 0 eV": 0.48, "−0.3 to 0 eV": 0.4, "0 to 0.3 eV": 0.35, "0 to 1.5 eV": 0.28}, "shares_at_the_fermi_level_percent": {"Ge 4p": 59, "Pd 4d": 16, "Cu 3d": 6, "Ge 4s": 3, "the rest": 15}, "states_at_the_fermi_level_per_eV_per_atom_of_its_element": {"Pd 4d": 0.36, "Cu 3d": 0.13, "Ge 4s": 0.039, "Ge 4p": 0.66}}, "structure": {"cell": {"a": 5.697, "b": 12.497, "c": 5.746}, "sites": [["Mg", "8j", 0.2442, 0.1589, 0], ["Pd", "4a", 0, 0, 0.25], ["Cu", "4b", 0.5, 0, 0.25], ["Ge", "8j", 0.2389, 0.3769, 0]], "relaxed_in": "r²SCAN", "starting_structure": "a calculated one from the Alexandria database"}, "ground_state": {"method": "r²SCAN", "program": "our DFT code", "energy_above_hull_meV_per_atom": 39, "magnetic_order": "none"}, "notes_on_the_results": {"notes": ["Within 1.5 eV of the Fermi level the density of states, per eV and atom and averaged over about 0.1 eV, is highest (0.60) at −1.25 eV. It stays above half of that from −1.58 to +0.38 eV, which reaches beyond those 1.5 eV. Within 1.5 eV of the Fermi level it is lowest (0.22) at +1.15 eV."]}, "run_times": {"this_property": ["Our DFT code, r²SCAN single point with density of states (12 atoms, 7×7×7 k-mesh, 13×13×13 k-mesh for the density of states): 42 s on 16 vCPUs (AMD EPYC)."]}}